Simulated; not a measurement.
{"step": "N–H → bare N + H in a nearby bond", "site": "a dangling bond on N, backed by two Si", "place": "0.9 Å into the amorphous Si₂N₂O from interface 1, Si(001) under Si₂N₂O", "stack": "Si₂N₂O on Si(001)", "series": ["H that leaves one passivated site, to end in a nearby bond (at H174, a dangling bond on N, backed by two Si) in a stack of Si₂N₂O on Si(001), by the charge", "the step X–H → bare X + H in a nearby bond (X is the site's own atom), at the dangling bonds in a stack of Si₂N₂O on Si(001)"], "model": "The clean cell has 244 atoms and is 11.5 × 11.5 Å in the plane. It repeats 18 Å of Si and 10 Å of amorphous Si₂N₂O, with no vacuum. In the plane the Si has r²SCAN's lattice constant (a = 5.444 Å). The film is one small, fully bonded network of about 2.9 g/cm³, which stands in for the glass. The channel's atoms with one, two and three bonds to O or N number 2, 6 and 1 at interface 1, and 2, 6 and 1 at interface 2. The cell is one of 48 networks that were annealed by switching bonds under a model of springs, with eight H atoms on chosen sorts of site. The learned potential PET-MAD relaxed the lowest, and r²SCAN chose among eight for a low energy, a clean gap, a small field in the channel and a usual density. The first choice broke bonds as it aged, and this is a later one. The cell was aged until 47 anneals and pushes with PET-MAD proposed nothing that r²SCAN put 0.01 eV lower. r²SCAN then relaxed its atoms and its period. A real interface has many local structures, and this is only one.", "method": "Plane-wave PAW DFT in our DFT code, with waves that fade out about a cutoff of 510 eV and end at 561, the one k-point (¼, ¼, ¼) and 0.01 eV of Gaussian smearing. A model of springs sketched routes for this step, with its possible partners and the sides from which they meet. A learned potential followed those, and proposed 3 routes. The meta-GGA r²SCAN took a single point at each one's top, and relaxed the ends of each, with all atoms free in a fixed lattice. It ran a climbing-image nudged elastic band of five inner images on 2 of them, and the one with about the lowest top is given, with a preference for the named bonds and for low ends. The screened hybrid HSE06 then relaxed that route's ends and band again. The values in the double range-separated hybrid HISS are single points on HSE06's structures. The values in the GGA RPBE are single points on r²SCAN's structures. The periodic images of each stage's fitted dipole are removed by this study's own model of layered dielectrics. Every functional's start, top and end were solved with a search for lower electronic states. This is one step at one site of one model, and another mechanism can be lower. The energies have no vibrations, tunnelling or temperature.", "known_errors": "Against 10 measured activation energies of H₂'s reaction with dangling bonds and of the H's loss, with zero-point terms, HSE06 was 0.35 eV off on average (16% of their size). That missed our marks, but beat predicting no change between like cases. The others' mean misses were: HISS 0.36 eV (17%), r²SCAN 0.39 eV (18%). At the Si and Ge of a channel, its barriers counted from H₂ in the gas were on average 0.33 eV too low (21%), and its energies to free an H atom 0.48 eV too high (18%). Some of the measured barriers count from H₂ dissolved in the oxide, which could move that first error by 0.1 eV (6%) either way. Those are all in Si, SiGe, SiC or SiO₂, and no other material's, passivant's or step's energy was checked. In 162 cases drawn at random, a wider search from another seed found a top over 0.1 eV lower in r²SCAN for 11, by up to 1.05 eV (65% of its barrier). In 124 cases, VASP's r²SCAN barrier on the same structures differed by 0.01 eV on average (0.9%).", "notes": ["In HSE06 N173 doesn't end bare, but bonded to Si116 too.", "In HSE06 and r²SCAN H245 ends on Si118 alone, and not midway in a bond."], "conventions": "The reaction energy is the end's less the start's. Each is this route's own local minimum, with the reactants or the products side by side, and their lowest form can lie well under it. Atoms keep their numbers in the clean stack, but for added ones and the site's own H, which follow those, and z runs across the layers. Each near atom is given in one periodic image, so a bond may cross the cell's edge. An IAO charge is an atom's charge in our DFT code's intrinsic atomic orbitals.", "bonds_in_HSE06": {"broken": ["Si116–Si118", "N173–H245"], "formed": ["Si116–N173", "Si118–H245"]}, "barrier_eV": {"HSE06": 2.61, "HISS": 2.85, "r²SCAN": 2.44, "RPBE": 2.3}, "reverse_barrier_eV": {"HSE06": 2.06, "HISS": 2.29, "r²SCAN": 1.9, "RPBE": 1.75}, "reaction_energy_eV": {"HSE06": 0.55, "HISS": 0.56, "r²SCAN": 0.55, "RPBE": 0.55}, "eV over the neutral passivated site alone": {"start": {"HSE06": 0.3, "HISS": 0.33, "r²SCAN": 0.28, "RPBE": 0.27}, "top": {"HSE06": 2.91, "HISS": 3.18, "r²SCAN": 2.72, "RPBE": 2.57}, "end": {"HSE06": 0.86, "HISS": 0.89, "r²SCAN": 0.82, "RPBE": 0.82}}, "agreement_of_the_functionals": {"spread_of_the_barrier": "0.55 eV, or 21% of HSE06's barrier", "all_give_the_reaction_energy_one_sign": true}, "paths": {"HSE06": {"distance_along_it_angstrom": [0.0, 0.87, 1.73, 2.69, 3.4, 4.2, 5.02], "uncorrected_energy_eV": [0.0, 0.47, 2.61, 1.83, 1.35, 0.74, 0.55], "lengths_angstrom": {"Si116–Si118": [2.28, 2.32, 2.59, 2.79, 2.59, 2.57, 2.71], "Si116–N173": [2.77, 2.7, 2.89, 2.87, 2.41, 1.81, 1.77], "Si116–H245": [2.94, 2.19, 1.58, 1.51, 1.58, 1.97, 2.49], "Si118–H245": [2.26, 1.99, 1.68, 1.64, 1.6, 1.52, 1.5], "N173–H245": [1.01, 1.03, 1.66, 2.3, 2.44, 2.36, 2.55]}}, "r²SCAN": {"distance_along_it_angstrom": [0.0, 0.8, 1.75, 2.6, 3.39, 3.99, 5.05], "uncorrected_energy_eV": [0.0, 0.37, 2.45, 1.78, 1.26, 0.79, 0.55], "lengths_angstrom": {"Si116–Si118": [2.28, 2.31, 2.58, 2.81, 2.61, 2.5, 2.72], "Si116–N173": [2.78, 2.7, 2.89, 2.93, 2.47, 1.87, 1.78], "Si116–H245": [2.94, 2.28, 1.58, 1.51, 1.57, 1.76, 2.47], "Si118–H245": [2.26, 2.04, 1.7, 1.65, 1.6, 1.55, 1.5], "N173–H245": [1.01, 1.03, 1.68, 2.25, 2.45, 2.32, 2.54]}}}, "hydrogen's_vibrations_in_r²SCAN": {"moving_atoms_with_all_others_held": ["H245"], "harmonic_modes_per_cm": {"start": [597, 1015, 3428], "top": ["772i", 1007, 1646], "end": [822, 932, 2001]}, "zero_point_energy_to_add_eV": {"barrier": {"H": -0.148, "D": -0.105}, "reverse_barrier": {"H": -0.068, "D": -0.048}, "reaction_energy": {"H": -0.08, "D": -0.056}}}, "rates": {"about": "Estimates as (kT/h) exp(−barrier/kT), with any zero-point term above, and with no entropy or tunnelling. They are for atoms that already lie as at that end, so the supply of a reactant isn't in them. A barrier under 0.15 eV has none, nor has a path with no top between its ends, or an end that is held or that lies over a dip. The isotope ratio is from the harmonic partition functions of the modes above. An error of 0.1 eV is a factor of 18 at 125 °C, and of 6 at 400 °C.", "forward at 125 °C": {"log10_per_second": {"HSE06": -18.2, "HISS": -21.3, "r²SCAN": -16.1, "RPBE": -14.3}, "spread_in_decades": 7.0, "rate_over_that_with_D_for_every_moving_H": 3.9}, "forward at 400 °C": {"log10_per_second": {"HSE06": -5.3, "HISS": -7.1, "r²SCAN": -4.0, "RPBE": -3.0}, "spread_in_decades": 4.1, "rate_over_that_with_D_for_every_moving_H": 2.4}, "reverse at 125 °C": {"log10_per_second": {"HSE06": -12.3, "HISS": -15.2, "r²SCAN": -10.3, "RPBE": -8.4}, "spread_in_decades": 6.8, "rate_over_that_with_D_for_every_moving_H": 1.9}, "reverse at 400 °C": {"log10_per_second": {"HSE06": -1.8, "HISS": -3.5, "r²SCAN": -0.6, "RPBE": 0.6}, "spread_in_decades": 4.1, "rate_over_that_with_D_for_every_moving_H": 1.6}}, "electrons_in_HSE06": {"gap of Si, eV": 1.13, "start": {"iao_charges": {"H245": 0.28, "N173": -1.0, "Si116": 0.32, "Si118": 0.85}}, "top": {"iao_charges": {"H245": 0.08, "N173": -1.12, "Si116": 0.37, "Si118": 1.02}, "localised orbitals over the valence edge of Si": [{"eV": -0.39, "spin": "both", "filling": 1.0, "largest_shares": {"N173": 0.15, "Si116": 0.08, "H245": 0.05, "Si107": 0.03}}]}, "end": {"iao_charges": {"H245": -0.2, "N173": -1.1, "Si116": 0.81, "Si118": 0.98}}}, "ends_in_HSE06": {"start": [{"atom": "H245", "bonds_angstrom": {"N173": 1.01}}, {"atom": "N173", "bonds_angstrom": {"H245": 1.01, "Si207": 1.732, "Si118": 1.748}, "bond_angles_degrees": [106.9, 112.8, 117.6]}, {"atom": "Si116", "bonds_angstrom": {"N156": 1.831, "Si118": 2.275, "Si101": 2.339, "Si107": 2.343}, "bond_angles_degrees": [98.2, 102.6, 104.7, 106.8, 114.0, 127.7]}, {"atom": "Si118", "bonds_angstrom": {"N173": 1.748, "N138": 1.76, "Si116": 2.275, "Si115": 2.452}, "bond_angles_degrees": [86.1, 105.5, 108.2, 109.3, 115.7, 125.1]}], "end": [{"atom": "H245", "bonds_angstrom": {"Si118": 1.498}}, {"atom": "N173", "bonds_angstrom": {"Si118": 1.713, "Si207": 1.754, "Si116": 1.771}, "bond_angles_degrees": [93.2, 102.3, 132.2]}, {"atom": "Si116", "bonds_angstrom": {"N173": 1.771, "N156": 1.779, "Si107": 2.304, "Si101": 2.446}, "bond_angles_degrees": [87.2, 100.9, 109.3, 117.7, 119.0, 120.2]}, {"atom": "Si118", "bonds_angstrom": {"H245": 1.498, "N173": 1.713, "N138": 1.736, "Si115": 2.411}, "bond_angles_degrees": [81.8, 99.5, 104.7, 106.1, 117.7, 134.4]}]}, "near_atoms_in_HSE06_angstrom": {"start": {"H245": [-1.12, -0.37, 1.0], "Si116": [0.89, 1.06, -0.59], "N173": [-0.4, -0.03, 1.61], "Si118": [1.12, -0.59, 0.96], "Si107": [-1.07, 0.59, -1.78], "N156": [0.44, 2.42, 0.55], "Si207": [-0.39, 1.66, 1.98], "Si115": [1.06, -2.75, -0.2], "N138": [2.34, -0.12, 2.14], "Si111": [-3.03, 1.02, -0.46], "O227": [-3.29, 0.08, 0.91], "Si101": [2.85, 0.85, -1.85], "N137": [-2.36, -2.47, 1.11], "O221": [-1.87, 2.22, 2.41], "N131": [0.56, 1.62, 3.42], "Si210": [-3.19, -1.2, 1.94], "Si117": [0.7, 3.94, -0.34], "Si180": [2.17, 1.24, 3.21], "H119": [1.37, -3.83, 0.76], "O231": [-2.46, -0.71, 3.33], "Si96": [-1.0, 2.39, -3.3], "Si92": [2.82, -1.17, -3.12], "Si100": [2.87, -2.97, -1.66], "Si216": [3.99, -0.61, 2.18], "N157": [4.55, -0.86, 0.52], "Si110": [4.71, 0.7, -0.43], "Si109": [4.67, -2.52, -0.18]}, "top, those over 0.1 Å from the start": {"H245": [0.0, 0.0, 0.0], "Si116": [0.85, 1.15, -0.68], "Si118": [1.03, -0.69, 1.14], "Si107": [-1.13, 0.65, -1.86], "Si207": [-0.42, 1.56, 1.99]}, "end, those over 0.1 Å from the start": {"H245": [2.18, -0.55, -0.16], "Si116": [0.48, 1.24, -0.49], "N173": [0.06, 0.32, 0.96], "Si118": [1.33, -0.83, 1.04], "Si107": [-1.27, 0.68, -1.88], "N156": [0.31, 2.71, 0.5], "Si207": [-0.28, 1.76, 1.9], "Si115": [1.02, -2.93, -0.11], "N138": [2.41, -0.27, 2.29], "Si111": [-3.14, 1.05, -0.47], "Si101": [2.59, 0.83, -1.65], "N131": [0.56, 1.52, 3.39], "Si117": [0.63, 4.14, -0.43], "Si180": [2.19, 1.14, 3.24], "H119": [1.46, -4.04, 0.74], "O231": [-2.27, -0.66, 3.27], "Si96": [-1.08, 2.46, -3.38], "Si92": [2.73, -1.13, -3.04], "Si216": [4.08, -0.65, 2.23]}}, "other_routes_in_r²SCAN": ["Its top lies 0.15 eV under the given one's."], "run_times": ["r²SCAN relaxation in our DFT code (244 atoms): 43 s on 16 vCPUs (AMD EPYC).", "r²SCAN single point with a search for lower states in our DFT code, 4 runs (244 atoms): 87 to 275 s each on 16 vCPUs (AMD EPYC, AMD EPYC 9755, Intel Xeon).", "sketches of the reaction's routes from a model of springs: 3 s on 2 vCPUs (Intel Xeon).", "searches for saddles and their ends with a learned potential, and not DFT (244 atoms): 17 s on one shared H100.", "r²SCAN single point in our DFT code, 3 runs (244 atoms): 30 to 35 s each on 16 vCPUs (AMD EPYC).", "r²SCAN relaxation of a reaction's end in our DFT code, 6 runs (244 atoms): 59 to 186 s each on 16 vCPUs (AMD EPYC, AMD EPYC 9755, Intel Xeon, Intel Xeon Platinum 8488C).", "r²SCAN elastic band in our DFT code, 2 runs (244 atoms): 995 to 1,470 s each on 16 vCPUs (AMD EPYC, AMD EPYC 9755).", "HSE06 relaxation in our DFT code (244 atoms): 251 s on 16 vCPUs (AMD EPYC).", "HSE06 single point with a search for lower states in our DFT code (244 atoms): 364 s on 32 vCPUs (AMD EPYC).", "HSE06 relaxation of a reaction's end in our DFT code, 2 runs (244 atoms): 245 to 409 s each on 16 vCPUs (AMD EPYC 9755, Intel Xeon).", "HSE06 elastic band in our DFT code (244 atoms): 3,189 s on 32 vCPUs (AMD EPYC 9755).", "HSE06 single point with a search for lower states in our DFT code, 3 runs (244 atoms): 32 to 38 s each on one H100.", "HISS single point with a search for lower states in our DFT code, 3 runs (244 atoms): 43 to 46 s each on one H100.", "HISS single point with a search for lower states in our DFT code (244 atoms): 365 s on 32 vCPUs (AMD EPYC).", "RPBE single point with a search for lower states in our DFT code, 4 runs (244 atoms): 56 to 257 s each on 16 vCPUs (AMD EPYC, Intel Xeon).", "r²SCAN displacements of hydrogen in our DFT code, 3 runs (244 atoms): 145 to 210 s each on 16 vCPUs (AMD EPYC, Intel Xeon, Intel Xeon 6975P-C)."]}